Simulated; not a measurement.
{"formula": "ZnTe", "space_group": "F-43m", "property": "relaxed structure and ground state", "method": {"name": "r²SCAN0", "program": "dft", "in_general": "The crystal is relaxed with density functional theory in a plane-wave PAW code, using r²SCAN0, a hybrid of r²SCAN with a quarter of exact exchange, with spin. DFT starts from a learned potential's guess (PET-MAD or PET-OMat) where that lies near the starting structure, and from the starting structure too where the guess goes far. A few collinear magnetic orders are tried wherever a moment survives, and the relaxation keeps the starting symmetry unless such an order lowers it. All this is at 0 K, for perfectly ordered crystals, without zero-point energy, spin–orbit coupling, a Hubbard U or long-range dispersion forces. Here r²SCAN relaxes each crystal first and searches its magnetic orders. r²SCAN0 then relaxes it again on a coarser k-mesh, and its energy is corrected to the usual mesh by the change that r²SCAN shows between the two. In HSE06, where we tested it, that leaves an error of about 2 meV per atom in an insulator, and up to 20 in a metal. Where both functionals give a crystal no moments and a gap of over 0.15 eV, and r²SCAN shows that the coarser mesh displaces its structure, that is corrected in the same way.", "caveats": ["Spin–orbit coupling, which is left out, may narrow this gap. In our tests on 257 tellurides, pooled over methods from PBE and r²SCAN to hybrids and G₀W₀, it took 0.2 eV off the gap in the median, and up to 0.6."]}, "structure": {"cell": {"a": 6.109}, "sites": [["Zn", "4a", 0, 0, 0], ["Te", "4c", 0.25, 0.25, 0.25]], "relaxed_in": "r²SCAN0", "starting_structure": "a measured one from the Crystallography Open Database", "before_relaxation": {"space_group": "F-43m", "cell": {"a": 6.079}, "sites": [["Zn", "4a", 0, 0, 0], ["Te", "4c", 0.25, 0.25, 0.25]]}}, "values": {"volume_Å3_per_atom": 28.5, "density_g_per_cm3": 5.62, "formation_energy_eV_per_atom": -0.699, "band_gap_eV": 3.21, "least_direct_gap_eV": 3.21, "magnetic_order": "none"}, "measured": ["Measured at an unlisted temperature: a = 6.089 Å (Juza et al., Zeitschrift für anorganische und allgemeine Chemie 285, 61, 1956; COD 1540181). The relaxed volume is 1.0% larger.", "The calculation began from the structure of COD 1523214 (Baudour et al., Journal of Physics and Chemistry of Solids, 1989, doi:10.1016/0022-3697(89)90493-9)."], "notes_on_the_results": {"notes": ["Relaxed ZnTe: space group F-43m, 2 atoms in the primitive cell, 28.50 Å³ per atom, 5.62 g/cm³", "Neighbours: Zn has 4 Te at 2.65 Å [ZnTe₄ tetrahedron]. Te has 4 Zn at 2.65 Å.", "Formation energy: −0.699 eV per atom, from hcp Zn (space group P6_3/mmc) and trigonal Te (space group P3_121).", "Magnetism: no moments.", "r²SCAN had relaxed the crystal to 28.60 Å³ per atom.", "Band gap (r²SCAN0): 3.21 eV, direct, at Γ. Spin–orbit coupling, which is left out, may narrow this gap. In our tests on 257 tellurides, pooled over methods from PBE and r²SCAN to hybrids and G₀W₀, it took 0.2 eV off the gap in the median, and up to 0.6. On this structure r²SCAN's gap is 1.80 eV, and direct."]}, "run_times": {"this_calculation": ["r²SCAN single point, 4 runs (2 atoms): from 1 s (5×5×5 k-mesh) to 6 s (9×9×9 k-mesh) on 4 vCPUs (Intel Xeon), summing to 13 s.", "r²SCAN relaxation (2 atoms, 6×6×6 k-mesh, 3 steps): 3 s on 4 vCPUs (Intel Xeon).", "r²SCAN0 relaxation (2 atoms, 5×5×5 k-mesh, 3 steps): 11 s on 16 vCPUs (Intel Xeon).", "r²SCAN single point with band energies, 2 runs (2 atoms, 6×6×6 k-mesh): 2 s (bands at 45 k-points) and 2 s (bands at 9 k-points) on 4 vCPUs (Intel Xeon).", "r²SCAN0 single point with band energies (2 atoms, 6×6×6 k-mesh, bands at 2 k-points): 8 s on 16 vCPUs (Intel Xeon).", "Together these used 6.4 vCPU-minutes."]}}